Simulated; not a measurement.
{"formula": "SrNi2Ge2", "space_group": "I4/mmm", "property": "electron–phonon coupling and superconductivity", "method": {"name": "Harmonic phonons and their coupling to the electrons by linear response in r²SCAN, without spin–orbit coupling, and then the isotropic Eliashberg equations, with an assumed μ* of 0.13, the conventional value (arXiv:cond-mat/9604124), which we take at the phonons' root mean square energy", "program": "dft", "known_error": "In our tests on 39 superconductors it gave 0.3 to 5.5 times the measured transition temperature, and typically 1.3 times, on 20 its λ was typically 1.5 times the value inferred from experiment, and a few metals that hardly superconduct, or don't, got transitions of up to 12 K."}, "notes": ["The mesh of phonons stands for a supercell 12 Å wide. The electrons' smearing of 0.4 eV, with which the phonons were calculated, can hide a weak charge-density wave. For the sums over the Fermi surface, the phonons and their coupling were interpolated onto a much denser mesh.", "Spin fluctuations are left out, and if they are strong here they would lower the transition, or remove it.", "In our test, V and two compounds of Ni got three to five times their measured transitions, and other crystals that are rich in V, Cr or Ni may too.", "Our own script gets the gap at 0 K, which is Δ and not 2Δ, from the isotropic transition by Mitrović's fit, the coherence length from that gap, and the penetration depth from λ and the plasma energy, as means over directions for a crystal without defects."], "values": {"electron_phonon_coupling_lambda": 0.82, "lambda_by_the_element_that_moves": {"Sr": 0.1, "Ni": 0.34, "Ge": 0.39}, "three_lowest_branches_share_of_lambda_percent": 71, "most_strongly_coupled_share_of_the_zone_that_gives_half_of_lambda_percent": 34, "superconducting_temperature_K": 3.4, "superconducting_temperature_at_other_mu_star_K": {"0.10": 4.4, "0.16": 2.6}, "superconducting_temperature_anisotropic_K": 3.7, "superconducting_temperature_by_mcmillans_formula_K": 3.8, "superconducting_temperature_by_allen_and_dynes_formula_K": 4.0, "superconducting_gap_meV": 0.55, "gap_spread_percent": 44, "london_penetration_depth_nm": 52, "coherence_length_nm": 110, "sommerfeld_coefficient_with_phonon_enhancement_mJ_per_K2_per_mol_of_formula_units": 13, "states_of_both_spins_at_fermi_level_per_eV_per_atom": 0.62, "plasma_energy_eV": 5.2, "root_mean_square_fermi_speed_1e6_m_per_s": 0.54, "coupling_weighted_logarithmic_mean_phonon_energy_meV": 8.0, "coupling_weighted_root_mean_square_phonon_energy_meV": 12, "lambda_times_mean_square_phonon_energy_meV2": 120, "phonon_energy_below_which_half_of_lambda_lies_meV": 7.1, "highest_phonon_energy_meV": 31}, "measured": ["Measured: superconducting temperature 0.92 K (ThCr2Si2 type).", "Measured: superconducting temperature 0.87 K (ThCr2Si2 type, polycrystal, transition midpoint, resistivity)."], "structure": {"cell": {"a": 4.15, "c": 10.359}, "sites": [["Sr", "2a", 0, 0, 0], ["Ni", "4d", 0, 0.5, 0.25], ["Ge", "4e", 0, 0, 0.357]], "relaxed_in": "r²SCAN", "starting_structure": "a calculated one from the Materials Project"}, "ground_state": {"method": "r²SCAN", "program": "dft", "energy_above_hull_meV_per_atom": 0, "magnetic_order": "none"}, "notes_on_the_results": {"notes": ["The anisotropic transition temperature is from equations that let the gap vary over the Fermi surface, and follow the density of states away from the Fermi level. At a quarter of that temperature, the middle 90% of the states at the Fermi level have gaps of 0.43 to 0.68 meV, a spread of 44% of their mean.", "With an eighth of the points on the mesh for the Fermi surface, λ comes out 1% lower, and the transition within 0.1 K. The full mesh's density of states is within 3% of the converged one. The phonons' own mesh wasn't refined. At q = (0.5, 0, 0.5) in the reciprocal axes of the cell that is given, where a distortion would double the primitive cell, the phonons are merely interpolated, so an instability there could be missed."]}, "run_times": {"this_property": ["r²SCAN single point, 2 runs (5 atoms): 5 s (128 k-points) and 21 s (972 k-points) on 4 vCPUs (Intel Xeon).", "r²SCAN relaxation (5 atoms, 512 k-points, 2 steps): 11 s on 4 vCPUs (Intel Xeon).", "r²SCAN DFPT electron–phonon coupling with its ground state, Boltzmann resistivity and Eliashberg equations (5 atoms, 432 k-points, 16-point q-mesh, 8,192-point fine k- and q-mesh): 71 min on 16 vCPUs (Intel Xeon).", "Together these used 19 vCPU-hours."]}}